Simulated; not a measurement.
{"formula": "MoNi14Al", "space_group": "P4/mmm", "property": "magnetic ground state among collinear orders", "method": {"name": "r²SCAN", "program": "dft", "known_error": "On metals of V to Ni other than oxides and halides in our tests, it told rightly whether a magnet has a net moment or is an antiferromagnet in 82 of 96, made strong magnets' net moments 14% too large on average, and gave moments to 13 of 22 that have no magnetic order. Its competing phases and elements may have used any of our builds. Put on one zero, their energies agreed within 0.13 meV per atom in nine of ten, but about one magnetic run in fifty ended in another state."}, "notes": ["The moments are spins alone, and a site's is that within a sphere whose radius is about 0.4 of its atom's shortest bond.", "A label such as Ni1 counts that element's sites, in the structure's order.", "Moments that are too large can reverse the polarisation's sign, as they do in iron.", "In our tests r²SCAN made most magnetic metals' net moments too large, a few by over half. A weak moment can be several times too large, and even a large one may not be real."], "caution": "Some of these results are doubtful; see the notes after them.", "structure": {"cell": {"a": 4.981, "c": 7.027}, "sites": [["Mo", "1a", 0, 0, 0], ["Ni", "1b", 0, 0, 0.5], ["Ni", "1d", 0.5, 0.5, 0.5], ["Ni", "2e", 0, 0.5, 0.5], ["Ni", "2f", 0, 0.5, 0], ["Ni", "8r", 0.2507, 0.2507, 0.2548], ["Al", "1c", 0.5, 0.5, 0]], "relaxed_in": "r²SCAN", "starting_structure": "a calculated one from the Alexandria database"}, "values": {"magnetic_order": "ferromagnetic", "kind_of_order_is_decided_in_this_method": true, "net_moment_μB_per_formula_unit": 6.11, "magnetisation_T": 0.41, "site_moments_μB": {"Mo": -0.06, "Ni1": 0.97, "Ni2": 0.74, "Ni3": 0.71, "Ni4": 0.12, "Ni5": 0.44, "Al": -0.03}, "list_of_orders": [{"order": "parallel spins with another filling of the orbitals", "energy_meV_per_magnetic_atom": -7.1}, {"order": "parallel spins", "energy_meV_per_magnetic_atom": 0}, {"order": "spins opposed in none of the Ni2–Ni5 pairs at 2.46 Å and all of the Ni5–Ni5 pairs at 3.58 Å", "energy_meV_per_magnetic_atom": 6.7}]}, "ground_state": {"method": "r²SCAN", "program": "dft", "energy_above_hull_meV_per_atom": 31}, "notes_on_the_results": {"notes": ["By their coarse meshes of k-points, the list's energies can be several meV off.", "The polarisation is averaged over about 0.1 eV, and is negative since it favours the minority spin.", "This is the lowest state found from 57 collinear starts. The list's distances and energies, per magnetic atom, are from rougher runs with fewer k-points, on the structure relaxed from parallel spins. With the two compared states relaxed and with the full k-points, the best other state lies 6.1 meV per magnetic atom higher. The list leaves out further states, from +102 up. The atoms that count as magnetic here are 2/7 of the Ni."]}}